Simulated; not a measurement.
{"formula": "Tl2AgCaCl5", "space_group": "Cmc2_1", "property": "electric field gradients and quadrupole couplings", "method": {"name": "r²SCAN+rVV10", "program": "dft", "known_error": "In our tests on 74 crystals, 83 quadrupole couplings of various elements lay typically 10% from the measured ones, and within 25% four times in five, though small ones can be far off."}, "notes": ["The gradients are for atoms at rest. Vzz is the tensor's principal value of largest size. A coupling is the size of eQVzz/h, for the isotope's tabulated quadrupole moment Q (Stone, IAEA, INDC(NDS)-0833, 2021). A site's number counts its element's sites in the structure's order.", "Spin–orbit coupling is left out, which can move the gradients at and beside Tl. In our tests it moved some heavy elements' by next to nothing, and Bi's in Bi₂Se₃ by over half.", "We haven't compared a gradient at Tl1 and Tl2 with measurement, so the known error doesn't cover it.", "The remaining notes are on the crystal's structure and ground state.", "r²SCAN+rVV10 puts Cu's and Ag's filled d levels too high, so such a compound's gap is typically 1 to 2 eV too narrow, and can close.", "With spin–orbit coupling a gap in r²SCAN+rVV10 is usually too narrow, so it needn't be nearer the real one than the gap without."], "caution": "Some of these results are doubtful; see the notes after them.", "values": {"sites": {"Tl1": {"Vzz_1e21_V_per_m2": 7.67, "asymmetry": 0.99}, "Tl2": {"Vzz_1e21_V_per_m2": 5.26, "asymmetry": 0.53}, "Ag": {"Vzz_1e21_V_per_m2": 7.51, "asymmetry": 0.64}, "Ca": {"Vzz_1e21_V_per_m2": 0.91, "asymmetry": 0.77, "isotope": "43Ca", "quadrupole_coupling_size_MHz": 0.899, "highest_NQR_line_MHz": 0.181}, "Cl1": {"Vzz_1e21_V_per_m2": -3.92, "asymmetry": 0.5, "Vzz_axis": "at 78° to its shortest bond (to Ag)", "isotope": "35Cl", "quadrupole_coupling_size_MHz": 7.75, "highest_NQR_line_MHz": 4.03}, "Cl2": {"Vzz_1e21_V_per_m2": -2.73, "asymmetry": 0.71, "Vzz_axis": "at 79° to its shortest bond (to Ca)", "isotope": "35Cl", "quadrupole_coupling_size_MHz": 5.39, "highest_NQR_line_MHz": 2.91}, "Cl3": {"Vzz_1e21_V_per_m2": 2.08, "asymmetry": 0.98, "isotope": "35Cl", "quadrupole_coupling_size_MHz": 4.1, "highest_NQR_line_MHz": 2.36}, "Cl4": {"Vzz_1e21_V_per_m2": 3.45, "asymmetry": 0.63, "Vzz_axis": "along b (along its bonds to Ag and Ca)", "isotope": "35Cl", "quadrupole_coupling_size_MHz": 6.82, "highest_NQR_line_MHz": 3.63}, "Cl5": {"Vzz_1e21_V_per_m2": 4.58, "asymmetry": 0.02, "Vzz_axis": "at 15° to its shortest bond (to Ag)", "isotope": "35Cl", "quadrupole_coupling_size_MHz": 9.04, "highest_NQR_line_MHz": 4.52}}}, "structure": {"cell": {"a": 4.131, "b": 17.944, "c": 13.118}, "sites": [["Tl", "4a", 0, 0.1086, 0], ["Tl", "4a", 0, 0.1299, 0.3842], ["Ag", "4a", 0, 0.4898, 0.2276], ["Ca", "4a", 0, 0.2051, 0.6798], ["Cl", "4a", 0, 0.0563, 0.6331], ["Cl", "4a", 0, 0.2854, 0.0415], ["Cl", "4a", 0, 0.3092, 0.3168], ["Cl", "4a", 0, 0.3573, 0.6882], ["Cl", "4a", 0, 0.4952, 0.9171]], "relaxed_in": "r²SCAN+rVV10", "starting_structure": "a calculated one from the Alexandria database"}, "ground_state": {"method": "r²SCAN+rVV10", "program": "dft", "energy_above_hull_meV_per_atom": 16, "magnetic_order": "none"}, "notes_on_the_results": {"notes": ["By Löwdin's projections, Cl1's p orbital along the axis of Vzz holds 1.87 electrons, and the two across it 1.84 each on average; Cl4's p orbital along the axis of Vzz holds 1.83 electrons, and the two across it 1.84 each on average; Cl5's p orbital along the axis of Vzz holds 1.81 electrons, and the two across it 1.83 each on average. These counts move charge from anions to cations, so they compare only between sites with like neighbours, and to about 0.03 electron. In our tests an imbalance of under 0.2 electron followed the gradient poorly.", "Where the asymmetry is near 1, Vzz's sign and axis say little.", "The remaining notes are on the crystal's structure and ground state.", "The crystal's relaxation moved far from the starting structure."]}, "run_times": {"this_property": ["r²SCAN+rVV10 single point with electric field gradients (18 atoms, 96 k-points): 29 s on 16 vCPUs (Intel Xeon).", "r²SCAN+rVV10 single point (18 atoms, 96 k-points): 35 s on 16 vCPUs (Intel Xeon).", "Together these used 17 vCPU-minutes."]}}